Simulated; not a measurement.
{"subject": "A step of wet etching: the W–O bond of WO₂(OH)–OWO₂OH, attacked in water by F⁻, with 6 further water molecules", "context": "The cluster is a free molecule that stands for one site of WO₃, as on the metal in an oxidising bath, with no lattice to hold it. A metal starts with at most four neighbours here, fewer than it has in many solids, and so may react far more easily than its film. Its levels include its uptake of water, which is taken to be fast, so they aren't like for like with a nonmetal's. It can take up only the case's own few waters, which it shares with any second metal, so it may still have too few. The etchant is met in ammonium fluoride and buffered HF. Clusters and etchants are crossed systematically, so this needn't be a workable etch, and one step's rate isn't a film's etch rate.", "cluster_smiles": "[O]=[W](=[O])([OH])[O:2][W:1](=[O])(=[O])[OH]", "etchant_smiles": "[F-:3]", "numbered_atoms": "1 is the centre, 2 leaves it, and 3 or an atom like it attacks. Protons on N, O, S and halogens are free to move, so the names are of the starting forms.", "total_charge": -1, "method": {"search": "A learned potential (OrbMol-v2), with a correction for the solvent that we fitted to DFT, searched at random for the complexes, intermediates and saddles, with protons passing directly or by way of the other molecules. It kept only paths on which the named etchant breaks the named bond, though a water may bind the centre too, and which leave the cluster's other bonds whole. So an attack by another of the molecules, on another bond or on a capping group may be faster. It also left out structures with a further bridge to a metal, which can be much lower. Most of that search ran on a quicker network that we taught to copy the potential, which then refined the lowest. A second search tried more of the waters on each metal, and other ways of sharing them and their protons, at the minima and saddles of the likelier paths, and a third did so again at those that then seemed to decide the barrier. DFT converged those that seemed clearly lower, and ωB97M-V chose among them. B3LYP-D4 binds each of a metal's ligands about 10 kJ/mol more weakly than ωB97M-V. That, and its liking for H₃O⁺, were then allowed for in choosing those forms, the paths and the side wells. All structures are closed shells, so no path by way of radicals, or of the solid's own electrons and holes, was searched.", "structures_and_vibrations": "B3LYP-D4 in PySCF, in a C-PCM continuum of water with SMD's radii (but at least 2 Å for metals), then converged the lowest candidates, followed each saddle downhill to both its ends by relaxations in short steps, and gave the vibrations, by differences of its forces. Its basis is def2-SVP on H to F, and def2-TZVP on heavier atoms without the main groups' f functions, with diffuse functions on N, chalcogens and halogens. Every structure, vibration and energy here is from DFT or beyond. ", "energies": "Final energies are single points by PySCF, in the def2-TZVPD basis with density fitting, in SMD's continuum of water at 25 °C, with SMD18's radii for Br and I and at least 2 Å for each metal. Elements past Kr have def2's scalar-relativistic core potentials, and there is no other relativity, no spin–orbit coupling and no counterpoise correction. The second continuum is C-PCM, with 1.2 times the van der Waals radii (1.32 Å for H, and at least 2.4 Å for metals) and no surface tensions. The values in a vacuum are on the same structures. There most ions with two or more negative charges don't bind their last electrons, which only the basis holds in. CCSD(T) is a composite estimate of its basis limit in a vacuum, with ωB97M-V's solvation energy added: Hartree–Fock in quadruple zeta, MP2's correlation extrapolated from triple and quadruple zeta (both by PySCF), and Psi4's DLPNO-CCSD(T) less its local MP2 in triple zeta, with its normal cut-offs, but for a tight one on pairs and looser ones on triples. The bases are jun-cc-pV(n+d)Z for H, B to F and Al to Cl, cc-pwCVnZ for the d block, and aug-cc-pwCVnZ less its highest diffuse shell for the heavier p block, with core potentials from Cu on. The d block's outer cores and the heavier p block's d shells are correlated, and other cores are frozen. On 14 small reactions of ours, the local approximation was 0.014 eV (0.6% of their mean size) from canonical CCSD(T) on average, and at most 0.04 eV (3%), and bound every complex a little too weakly.", "charges_and_bond_orders": "Charges, Wiberg's bond orders (both in intrinsic atomic orbitals) and frontier levels are ωB97M-V's in SMD. Atoms are numbered by their lines in that point's own structure, and angles are in degrees.", "free_energies": "A free energy adds to each method's energy the zero-point and thermal terms of a rigid rotor and harmonic oscillator, with Grimme's free-rotor entropy for soft modes, at 1 mol/L. Each state is the lowest arrangement that was found for it, with no symmetry number or entropy of conformers, so values are for one bond. Changes of conformer and of hydrogen bonds, the moves of protons away from an intermediate's centre or within the reactants' and products' complexes, and a metal's uptake of water are all taken to be fast.", "barriers_and_rates": "The barrier is the largest rise in free energy along the path, from the separate reactants, their complex, or any intermediate that is reached before that rise's top. B3LYP-D4, with estimated thermal terms, judges which minima off the path are so reached. But where such a minimum seemed deep enough to raise the barrier, and its way in lay within about 30 kJ/mol of that top, ωB97M-V at 25 °C settles it for all methods. Every method's barrier is along the path that is lowest by ωB97M-V, which needn't be its own lowest. Rates are Eyring's, with no tunnelling or recrossing. The continuum is that of pure water at 25 °C at every temperature, which is a rough stand-in for a hot or concentrated bath, and its own entropy is counted in the energy. Bringing molecules together costs a gas's entropy here, so a barrier from the separate reactants probably grows too fast with temperature, by roughly 15 kJ/mol in 100 K, and these rates give no reliable activation energy."}, "known_errors": "These calculations missed their check against measurements, in every method. On 31 measured rates of molecules in water, ωB97M-V's barriers are 13 kJ/mol (17%) off on average, which is over a hundredfold in rate. It orders 49 of 53 clearly different pairs of molecules' rates rightly, but its differences are about as far off as the measured ones are large. Against 19 etch rates of Si, Ge and their compounds, each taken as one site's barrier, it's 27 kJ/mol (30%) off, and orders only 16 of 21 clear pairs rightly, so it doesn't predict selectivities. Its 22 activation energies are 30 kJ/mol (51%) too low on average. No molecule tested an oxidation, fluoride's attack on Si, or any bond of Si or Ge but Si–O, and nothing tested HfO₂, ZrO₂, a low-k film or any III–V compound but AlN. For metals, ωB97M-V's barriers are 15 kJ/mol (29%) too low on average for eight exchanges on dissolved Al and Ga. Against nine etch rates of metals' oxides they are 44 (54%) too low, and order only 8 of 14 clear pairs rightly. In our own tests, three new searches in place of the one, with an earlier and less thorough way of following them up, moved 102 barriers by 4 kJ/mol (6%) on average, 13 of them by over 10, and by at most 26. Converging and vibrating the structures again in a triple-zeta basis on every atom moved 21 smaller cases' barriers by 1.2 kJ/mol (1.4%) on average, and by at most 4. The forces leave out the grid's response. Adding it, on a finer grid, moved 34 structures' free energies by 0.3 kJ/mol on average (0.4% of a typical barrier), and by at most 3.", "separate_reactants": {"about": "The zero of every level is the cluster alone at 1 mol/L, and the etchant together with its waters at 1 mol/L, each in the continuum. Its metal has taken up no more water there, so the other levels include any that it then binds. The etchant's waters are arranged as in a further search, for forms with fewer hydrogen bonds, whose softer vibrations lower the free energy. ", "cluster": {"centre": "W6", "centre's_charge": 2.16, "centre's_neighbours": [{"atoms": "W6–O5", "group": "O(W), which leaves", "length_ang": 1.892, "bond_order": 0.8, "charge": -0.81, "hydrogen_bonds_accepted": 0}, {"atoms": "W6–O7", "group": "OH", "length_ang": 1.877, "bond_order": 0.91, "charge": -0.78, "hydrogen_bonds_accepted": 0, "angle_from_the_leaving_atom": 113}, {"atoms": "W6–O8", "group": "O", "length_ang": 1.726, "bond_order": 1.68, "charge": -0.71, "hydrogen_bonds_accepted": 0, "angle_from_the_leaving_atom": 110}, {"atoms": "W6–O9", "group": "O", "length_ang": 1.725, "bond_order": 1.69, "charge": -0.71, "hydrogen_bonds_accepted": 0, "angle_from_the_leaving_atom": 109}], "highest_filled_eV": -11.31, "lowest_empty_eV": 0.129, "imaginary_modes_counted_as_real_per_cm": ["20i"]}, "etchant_with_its_waters": {"molecules": "F⁻ + 6 H₂O", "highest_filled_eV": -11.14, "imaginary_modes_counted_as_real_per_cm": ["4i"]}}, "mechanism": "binding first: the metal takes a new group, beside its waters or in place of one, and the bond breaks afterwards", "lowest_path_found": [{"point": "the reactants' complex", "molecules": "W₂H₁₀O₁₁ + F⁻ + 2 H₂O", "free_energy_at_25_C_kJ_per_mol": {"ωB97M-V": -59.0, "PBE0-D3(BJ)": -49.6, "r²SCAN-D4": -73.2, "LC-ωPBE-D3(BJ)": -61.4, "ωB97M-V in C-PCM": -119.2}, "energy_without_thermal_terms_by_ωB97M-V_kJ_per_mol": -169.8, "centre": "W6", "centre's_charge": 2.06, "centre's_neighbours": [{"atoms": "W6–O5", "group": "O(W), which leaves", "length_ang": 1.915, "bond_order": 0.76, "charge": -0.83, "hydrogen_bonds_accepted": 0}, {"atoms": "W6–O7", "group": "O", "length_ang": 1.757, "bond_order": 1.52, "charge": -0.76, "hydrogen_bonds_accepted": 1, "angle_from_the_leaving_atom": 97}, {"atoms": "W6–O8", "group": "OH", "length_ang": 1.947, "bond_order": 0.75, "charge": -0.85, "hydrogen_bonds_accepted": 0, "angle_from_the_leaving_atom": 154}, {"atoms": "W6–O9", "group": "O", "length_ang": 1.736, "bond_order": 1.67, "charge": -0.71, "hydrogen_bonds_accepted": 0, "angle_from_the_leaving_atom": 100}, {"atoms": "W6–O14", "group": "OH₂", "length_ang": 2.372, "bond_order": 0.2, "charge": -0.74, "hydrogen_bonds_accepted": 1, "angle_from_the_leaving_atom": 81}, {"atoms": "W6–O16", "group": "OH₂", "length_ang": 2.288, "bond_order": 0.26, "charge": -0.76, "hydrogen_bonds_accepted": 0, "angle_from_the_leaving_atom": 79}]}, {"point": "saddle 1", "what": "Between the two ends of its descents, W6–F10 forms.", "unstable_mode_per_cm": "78i", "that_mode_mostly_changes": ["W6–F10"], "free_energy_at_25_C_kJ_per_mol": {"ωB97M-V": -36.3, "PBE0-D3(BJ)": -30.1, "r²SCAN-D4": -50.0, "LC-ωPBE-D3(BJ)": -37.6, "ωB97M-V in C-PCM": -93.3}, "energy_without_thermal_terms_by_ωB97M-V_kJ_per_mol": -140.8, "centre": "W6", "centre's_charge": 2.09, "centre's_neighbours": [{"atoms": "W6–O5", "group": "O(W), which leaves", "length_ang": 1.868, "bond_order": 0.88, "charge": -0.82, "hydrogen_bonds_accepted": 0}, {"atoms": "W6–O7", "group": "O", "length_ang": 1.754, "bond_order": 1.53, "charge": -0.76, "hydrogen_bonds_accepted": 1, "angle_from_the_leaving_atom": 98}, {"atoms": "W6–O8", "group": "O", "length_ang": 1.732, "bond_order": 1.66, "charge": -0.73, "hydrogen_bonds_accepted": 0, "angle_from_the_leaving_atom": 110}, {"atoms": "W6–O9", "group": "OH", "length_ang": 1.91, "bond_order": 0.83, "charge": -0.83, "hydrogen_bonds_accepted": 0, "angle_from_the_leaving_atom": 133}, {"atoms": "W6–F10", "group": "F", "length_ang": 3.088, "bond_order": 0.03, "charge": -0.67, "hydrogen_bonds_accepted": 4, "angle_from_the_leaving_atom": 79}, {"atoms": "W6–O13", "group": "OH₂", "length_ang": 2.361, "bond_order": 0.21, "charge": -0.76, "hydrogen_bonds_accepted": 0, "angle_from_the_leaving_atom": 78}]}, {"point": "intermediate 1", "what": "an intermediate with the bond whole, and a new group other than water on the metal", "molecules": "W₂H₈O₁₀F⁻ + 3 H₂O", "free_energy_at_25_C_kJ_per_mol": {"ωB97M-V": -84.5, "PBE0-D3(BJ)": -68.8, "r²SCAN-D4": -94.7, "LC-ωPBE-D3(BJ)": -80.2, "ωB97M-V in C-PCM": -146.0}, "energy_without_thermal_terms_by_ωB97M-V_kJ_per_mol": -198.1, "centre": "W6", "centre's_charge": 2.08, "centre's_neighbours": [{"atoms": "W6–O5", "group": "O(W), which leaves", "length_ang": 1.92, "bond_order": 0.76, "charge": -0.84, "hydrogen_bonds_accepted": 0}, {"atoms": "W6–O7", "group": "O", "length_ang": 1.744, "bond_order": 1.63, "charge": -0.75, "hydrogen_bonds_accepted": 0, "angle_from_the_leaving_atom": 100}, {"atoms": "W6–O8", "group": "O", "length_ang": 1.755, "bond_order": 1.53, "charge": -0.76, "hydrogen_bonds_accepted": 1, "angle_from_the_leaving_atom": 98}, {"atoms": "W6–O9", "group": "OH", "length_ang": 1.955, "bond_order": 0.74, "charge": -0.86, "hydrogen_bonds_accepted": 0, "angle_from_the_leaving_atom": 153}, {"atoms": "W6–F10", "group": "F", "length_ang": 2.121, "bond_order": 0.32, "charge": -0.64, "hydrogen_bonds_accepted": 2, "angle_from_the_leaving_atom": 82}, {"atoms": "W6–O13", "group": "OH₂", "length_ang": 2.386, "bond_order": 0.2, "charge": -0.75, "hydrogen_bonds_accepted": 0, "angle_from_the_leaving_atom": 79}]}, {"point": "saddle 2", "what": "Between the two ends of its descents, W6–O5 breaks.", "unstable_mode_per_cm": "72i", "that_mode_mostly_changes": ["O5–W6"], "free_energy_at_25_C_kJ_per_mol": {"ωB97M-V": -38.5, "PBE0-D3(BJ)": -28.8, "r²SCAN-D4": -51.2, "LC-ωPBE-D3(BJ)": -37.7, "ωB97M-V in C-PCM": -104.9}, "energy_without_thermal_terms_by_ωB97M-V_kJ_per_mol": -141.1, "centre": "W6", "centre's_charge": 2.13, "centre's_neighbours": [{"atoms": "W6–O5", "group": "O(W), which leaves", "length_ang": 3.073, "bond_order": 0.04, "charge": -0.74, "hydrogen_bonds_accepted": 1}, {"atoms": "W6–O7", "group": "OH", "length_ang": 1.985, "bond_order": 0.66, "charge": -0.83, "hydrogen_bonds_accepted": 1, "angle_from_the_leaving_atom": 75}, {"atoms": "W6–O8", "group": "O", "length_ang": 1.729, "bond_order": 1.68, "charge": -0.72, "hydrogen_bonds_accepted": 0, "angle_from_the_leaving_atom": 174}, {"atoms": "W6–O9", "group": "OH", "length_ang": 1.905, "bond_order": 0.86, "charge": -0.83, "hydrogen_bonds_accepted": 0, "angle_from_the_leaving_atom": 78}, {"atoms": "W6–F10", "group": "F", "length_ang": 1.997, "bond_order": 0.48, "charge": -0.64, "hydrogen_bonds_accepted": 0, "angle_from_the_leaving_atom": 71}, {"atoms": "W6–O12", "group": "O", "length_ang": 1.775, "bond_order": 1.41, "charge": -0.77, "hydrogen_bonds_accepted": 2, "angle_from_the_leaving_atom": 82}]}, {"point": "the products' complex", "molecules": "WH₅O₅F + WHO₄⁻ + 4 H₂O", "free_energy_at_25_C_kJ_per_mol": {"ωB97M-V": -55.2, "PBE0-D3(BJ)": -57.7, "r²SCAN-D4": -70.7, "LC-ωPBE-D3(BJ)": -55.7, "ωB97M-V in C-PCM": -103.9}, "energy_without_thermal_terms_by_ωB97M-V_kJ_per_mol": -152.6, "centre": "W6", "centre's_charge": 2.1, "centre's_neighbours": [{"atoms": "W6–O5", "group": "OH(W), which leaves", "length_ang": 6.299, "bond_order": 0, "charge": -0.82, "hydrogen_bonds_accepted": 0}, {"atoms": "W6–O7", "group": "O", "length_ang": 1.746, "bond_order": 1.59, "charge": -0.73, "hydrogen_bonds_accepted": 1}, {"atoms": "W6–O8", "group": "O", "length_ang": 1.737, "bond_order": 1.66, "charge": -0.72, "hydrogen_bonds_accepted": 0}, {"atoms": "W6–O9", "group": "OH", "length_ang": 1.887, "bond_order": 0.88, "charge": -0.81, "hydrogen_bonds_accepted": 0}, {"atoms": "W6–F10", "group": "F", "length_ang": 1.952, "bond_order": 0.55, "charge": -0.59, "hydrogen_bonds_accepted": 0}, {"atoms": "W6–O12", "group": "OH₂", "length_ang": 2.308, "bond_order": 0.23, "charge": -0.75, "hydrogen_bonds_accepted": 0}, {"atoms": "W6–O14", "group": "OH₂", "length_ang": 2.287, "bond_order": 0.25, "charge": -0.76, "hydrogen_bonds_accepted": 0}]}], "barrier": {"at_25_C_kJ_per_mol": {"ωB97M-V": 46.0, "PBE0-D3(BJ)": 40.0, "r²SCAN-D4": 43.5, "LC-ωPBE-D3(BJ)": 42.4, "ωB97M-V in C-PCM": 42.1}, "range_over_the_methods_kJ_per_mol": 6.0, "that_range_as_percent_of_ωB97M-V's_barrier": 13, "by_ωB97M-V_it_runs": "from intermediate 1 to saddle 2", "its_parts_by_ωB97M-V_kJ_per_mol": {"energy_in_a_vacuum": 56.8, "the_continuum": 0.2, "zero_point_energy": -8.6, "thermal_enthalpy": -0.1, "minus_T_times_entropy": -2.4}, "the_same_rise_by_the_structures'_B3LYP-D4_kJ_per_mol": 43.8}, "rates": [{"celsius": 25, "barrier_by_ωB97M-V_kJ_per_mol": 46.0, "log10_of_the_rate_per_second_with_1_mol_per_L_of_etchant": {"ωB97M-V": 4.7, "PBE0-D3(BJ)": 5.8, "r²SCAN-D4": 5.2, "LC-ωPBE-D3(BJ)": 5.4, "ωB97M-V in C-PCM": 5.4}}, {"celsius": 80, "barrier_by_ωB97M-V_kJ_per_mol": 46.1, "log10_of_the_rate_per_second_with_1_mol_per_L_of_etchant": {"ωB97M-V": 6.0, "PBE0-D3(BJ)": 6.9, "r²SCAN-D4": 6.4, "LC-ωPBE-D3(BJ)": 6.6, "ωB97M-V in C-PCM": 6.8}}], "other_minima": [{"point": "intermediate 2", "what": "an intermediate with the bond whole, and a new group other than water on the metal", "molecules": "W₂H₈O₁₀F⁻ + 3 H₂O", "free_energy_at_25_C_kJ_per_mol": {"ωB97M-V": -61.5, "PBE0-D3(BJ)": -43.5, "r²SCAN-D4": -67.7, "LC-ωPBE-D3(BJ)": -60.3, "ωB97M-V in C-PCM": -117.5}, "energy_without_thermal_terms_by_ωB97M-V_kJ_per_mol": -172.5, "centre": "W6", "centre's_charge": 2.1, "centre's_neighbours": [{"atoms": "W6–O5", "group": "OH(W), which leaves", "length_ang": 2.154, "bond_order": 0.36, "charge": -0.88, "hydrogen_bonds_accepted": 0}, {"atoms": "W6–O7", "group": "O", "length_ang": 1.748, "bond_order": 1.58, "charge": -0.74, "hydrogen_bonds_accepted": 1, "angle_from_the_leaving_atom": 91}, {"atoms": "W6–O8", "group": "O", "length_ang": 1.745, "bond_order": 1.64, "charge": -0.73, "hydrogen_bonds_accepted": 0, "angle_from_the_leaving_atom": 163}, {"atoms": "W6–O9", "group": "OH", "length_ang": 1.906, "bond_order": 0.85, "charge": -0.83, "hydrogen_bonds_accepted": 0, "angle_from_the_leaving_atom": 85}, {"atoms": "W6–F10", "group": "F", "length_ang": 1.982, "bond_order": 0.51, "charge": -0.59, "hydrogen_bonds_accepted": 1, "angle_from_the_leaving_atom": 78}, {"atoms": "W6–O12", "group": "OH₂", "length_ang": 2.328, "bond_order": 0.22, "charge": -0.75, "hydrogen_bonds_accepted": 0, "angle_from_the_leaving_atom": 79}]}], "ways_into_side_wells": [{"from": "intermediate 1", "to": "intermediate 2", "point": "saddle 3", "what": "Between the two ends of its descents, H30 moves from O16 to O5.", "unstable_mode_per_cm": "579i", "that_mode_mostly_changes": ["O16–H30", "O5–H30"], "free_energy_at_25_C_kJ_per_mol": {"ωB97M-V": -39.4, "PBE0-D3(BJ)": -44.3, "r²SCAN-D4": -59.9, "LC-ωPBE-D3(BJ)": -41.0, "ωB97M-V in C-PCM": -78.7}, "energy_without_thermal_terms_by_ωB97M-V_kJ_per_mol": -136.1, "centre": "W6", "centre's_charge": 2.1, "centre's_neighbours": [{"atoms": "W6–O5", "group": "OH(W), which leaves", "length_ang": 2.291, "bond_order": 0.25, "charge": -0.85, "hydrogen_bonds_accepted": 0}, {"atoms": "W6–O7", "group": "O", "length_ang": 1.743, "bond_order": 1.6, "charge": -0.71, "hydrogen_bonds_accepted": 1, "angle_from_the_leaving_atom": 89}, {"atoms": "W6–O8", "group": "O", "length_ang": 1.736, "bond_order": 1.67, "charge": -0.71, "hydrogen_bonds_accepted": 0, "angle_from_the_leaving_atom": 166}, {"atoms": "W6–O9", "group": "OH", "length_ang": 1.904, "bond_order": 0.84, "charge": -0.81, "hydrogen_bonds_accepted": 1, "angle_from_the_leaving_atom": 83}, {"atoms": "W6–F10", "group": "F", "length_ang": 1.95, "bond_order": 0.56, "charge": -0.59, "hydrogen_bonds_accepted": 0, "angle_from_the_leaving_atom": 77}, {"atoms": "W6–O12", "group": "OH₂", "length_ang": 2.316, "bond_order": 0.23, "charge": -0.74, "hydrogen_bonds_accepted": 0, "angle_from_the_leaving_atom": 81}], "other_changing_bonds": [{"atoms": "O5–H30", "length_ang": 1.16, "bond_order": 0.46}, {"atoms": "O16–H30", "length_ang": 1.265, "bond_order": 0.37}]}], "net_reaction": {"about": "That bond's reaction with the neutral reagent, between separate molecules in the continuum with no explicit water, each at 1 mol/L but for water, which is pure. Against eight measured equilibria, ωB97M-V's net reactions are 28 kJ/mol (109%) too favourable for the four in which HF replaces a borate's OH, and 6 (47%) off on average for the rest. Against the NBS tables (Wagman et al., J. Phys. Chem. Ref. Data 11, Suppl. 2, 1982), ωB97M-V in SMD hydrates a lone HF 14 kJ/mol (43%) too weakly, and a water 4 kJ/mol (16%) too strongly, which by itself makes the side with HF too high.", "smiles": "F + [O]=[W](=[O])([OH])[O][W](=[O])(=[O])[OH] >> [O]=[W](=[O])([OH])[F] + [O]=[W](=[O])([OH])[OH]", "free_energy_at_25_C_kJ_per_mol": {"ωB97M-V": -12.1, "PBE0-D3(BJ)": -7.8, "r²SCAN-D4": -14.9, "LC-ωPBE-D3(BJ)": -10.4, "CCSD(T)": 1.3, "ωB97M-V in C-PCM": -11.5}, "energy_without_thermal_terms_by_ωB97M-V_kJ_per_mol": -3.3}, "other_saddles_or_held_points": {"about": "These are the structures' own B3LYP-D4 energies, with no thermal terms, above the reactants' complex. None is on the paths above.", "list": [{"between": ["the products' complex", "intermediate 2"], "is_a_saddle": true, "energy_kJ_per_mol": 38.0, "changing_bonds_ang": ["O–W 3.25"]}]}, "starts_in_the_search": 9073, "series": ["MO₂(OH)–OMO₂OH, in which what changes is the element M", "WO₂(OH)–OWO₂OH with each etchant"], "structures_ang": {"the separate cluster": ["O -0.228 2.588 -0.839", "W -0.956 1.049 -1.123", "O -0.570 0.574 -2.736", "O -2.811 1.260 -0.918", "O -0.239 -0.227 0.076", "W 1.154 -0.671 1.278", "O 2.332 -1.953 0.576", "O 2.083 0.738 1.639", "O 0.449 -1.233 2.748", "H -3.438 0.774 -1.482", "H 2.223 -2.899 0.780"], "the reactants' complex": ["O 1.964 1.797 -0.288", "W 0.566 1.999 0.754", "O -1.521 1.912 1.713", "O 1.216 2.749 2.183", "O 0.455 0.176 1.323", "W 0.825 -1.703 1.284", "O -0.621 -2.216 2.140", "O 1.292 -3.374 0.401", "O 2.088 -1.788 2.473", "F 1.027 -1.580 -2.544", "O -0.213 3.618 0.006", "O -0.773 1.152 -0.931", "O -2.719 -0.449 1.871", "O -0.581 -1.557 -0.620", "O 0.504 0.870 -3.265", "O 2.222 -0.965 -0.369", "H -3.293 -0.520 2.648", "H 1.891 -1.233 -1.281", "H -0.767 3.527 -0.784", "H -2.165 2.530 1.334", "H -0.306 1.163 -1.815", "H 2.275 0.020 -0.400", "H -2.016 -1.129 2.004", "H -1.298 -2.209 -0.644", "H -0.044 -1.649 -1.478", "H -1.979 1.020 1.775", "H -0.919 0.192 -0.763", "H 0.760 -0.073 -3.062", "H 0.794 -3.640 -0.387", "H 1.339 1.361 -3.280"], "saddle 1": ["O -0.884 3.407 -0.922", "W -0.448 1.613 -1.537", "O 0.980 2.076 -2.418", "O -1.655 1.388 -2.772", "O -0.025 -0.260 -1.240", "W 0.322 -2.006 -0.673", "O -1.263 -2.372 -0.016", "O 0.454 -3.058 -2.043", "O 1.403 -2.721 0.730", "F 1.048 -0.398 1.862", "O -2.098 1.144 -0.017", "O 0.720 1.703 0.433", "O 2.477 -1.209 -1.214", "O -1.465 0.141 2.399", "O -3.505 -1.003 -0.836", "O 3.546 -0.150 1.002", "H 2.954 -0.821 -0.425", "H 4.140 -0.762 1.463", "H -2.686 0.416 -0.356", "H -1.825 0.844 0.894", "H 0.444 2.410 1.036", "H 2.681 -0.216 1.475", "H 2.446 -0.498 -1.874", "H -1.489 0.774 3.131", "H -0.510 -0.107 2.298", "H -1.711 3.482 -0.421", "H 0.843 0.876 0.987", "H -3.554 -1.038 -1.804", "H 1.419 -2.050 1.457", "H -2.760 -1.603 -0.598"], "intermediate 1": ["O -1.053 3.016 -1.488", "W -1.274 1.084 -1.492", "O -0.712 0.708 -3.113", "O -3.008 1.074 -1.626", "O -0.961 -0.659 -0.760", "W -0.067 -2.352 -0.619", "O -1.133 -3.329 -1.593", "O -0.543 -2.749 1.023", "O 1.460 -3.547 -0.868", "F 1.534 -1.104 -0.002", "O -1.508 1.537 0.760", "O 0.954 1.308 -0.876", "O 0.827 -1.522 -2.670", "O 0.930 2.521 1.544", "O 1.362 0.033 2.507", "O -1.390 -0.577 2.457", "H 0.321 -0.746 -3.014", "H 0.420 -0.165 2.696", "H -1.545 0.737 1.348", "H -0.762 2.073 1.117", "H 1.078 1.891 -0.088", "H -1.205 -1.430 1.995", "H 0.822 -2.185 -3.377", "H -2.061 -0.769 3.129", "H 1.367 3.268 1.979", "H -0.156 3.380 -1.537", "H 1.293 0.424 -0.588", "H 1.198 1.694 2.027", "H 2.297 -3.202 -0.520", "H 1.515 -0.414 1.647"], "saddle 2": ["O 2.015 -2.278 1.549", "W 1.330 -0.760 1.048", "O 0.828 -1.188 -0.754", "O 2.346 0.316 2.328", "O -0.279 -0.729 1.746", "W -2.721 0.108 0.079", "O -1.714 1.784 0.422", "O -4.169 0.641 -0.701", "O -3.142 -1.695 0.524", "F -3.110 0.437 2.010", "O 0.911 1.406 0.357", "O -1.597 -0.224 -1.254", "O -1.784 -2.829 2.558", "O 2.119 1.458 -2.080", "O -0.241 0.990 -3.324", "O 3.222 -0.261 -0.238", "H 2.250 1.275 2.220", "H -2.709 -2.184 1.276", "H 1.281 1.597 -0.538", "H -0.069 1.595 0.329", "H -0.228 0.349 -4.051", "H -0.068 -0.842 -1.012", "H -1.356 -3.663 2.312", "H -1.108 -2.131 2.382", "H 1.312 1.271 -2.629", "H 2.528 2.253 -2.453", "H -1.937 2.202 1.268", "H -0.782 0.561 -2.618", "H 2.974 0.310 -1.007", "H 3.902 0.230 0.252"], "the products' complex": ["O 0.445 -0.098 1.889", "W 2.005 -0.424 1.108", "O 1.726 -0.424 -0.648", "O 2.578 -2.013 1.601", "O 3.252 0.906 1.573", "W -2.540 0.538 -0.876", "O -2.509 2.094 -0.086", "O -4.190 0.017 -0.727", "O -1.742 -0.557 0.439", "F -2.672 1.211 -2.703", "O 0.432 -3.826 0.884", "O -0.368 0.952 -1.539", "O -0.297 2.609 1.640", "O -2.071 -1.311 -2.137", "O 0.176 -2.549 -1.583", "O 2.290 3.312 1.118", "H -1.213 -1.801 -1.917", "H -0.911 -0.347 0.944", "H 1.182 -3.283 1.208", "H -0.304 -3.598 1.472", "H -0.257 0.982 -2.502", "H 0.404 0.428 -1.187", "H -1.024 2.570 0.985", "H -0.078 1.666 1.801", "H -2.075 -1.177 -3.098", "H 2.539 3.987 1.768", "H 0.791 -1.814 -1.363", "H 0.154 -3.071 -0.747", "H 1.320 3.157 1.260", "H 2.957 1.864 1.425"], "intermediate 2": ["O 0.131 -2.292 0.515", "W 1.236 -1.580 -0.961", "O 0.084 -1.902 -2.246", "O 2.394 -2.876 -1.081", "O 0.152 0.234 -0.401", "W -0.892 1.910 -1.260", "O -0.728 2.825 0.220", "O -1.603 3.039 -2.385", "O -2.466 0.898 -0.894", "F 0.950 2.188 -1.936", "O -2.235 -1.026 1.011", "O -0.814 0.468 -3.086", "O 2.365 -0.246 -1.803", "O -1.271 1.150 2.495", "O 2.437 -0.875 0.910", "O 1.126 -0.021 3.050", "H -1.138 1.814 1.787", "H -2.415 0.167 -0.223", "H -1.414 -1.560 0.850", "H -2.947 -1.659 1.188", "H -0.211 0.758 -3.790", "H -0.539 -0.460 -2.861", "H 0.585 -2.610 1.310", "H 1.980 0.652 -1.850", "H -1.737 0.405 2.054", "H 1.654 0.598 3.577", "H 1.932 -0.519 1.701", "H 3.087 -0.194 0.677", "H 0.268 0.449 2.873", "H 0.031 0.265 0.558"], "saddle 3": ["O 0.770 -2.383 0.472", "W 1.562 -1.066 -0.399", "O 1.644 -1.458 -2.129", "O 3.186 -0.856 0.258", "O 0.572 0.536 -0.191", "W -1.165 1.430 -1.387", "O -1.839 2.039 0.101", "O -2.212 2.080 -2.610", "O -1.805 -0.363 -1.341", "F 0.244 2.764 -1.586", "O -1.858 -1.605 0.992", "O 0.078 0.563 -3.138", "O -1.659 0.753 2.511", "O 2.993 0.248 2.821", "O -0.923 -2.587 -2.856", "O 0.853 1.603 1.968", "H 3.153 -0.224 1.971", "H -1.835 -0.835 -0.451", "H -0.945 -1.967 0.943", "H -1.805 -0.867 1.640", "H 0.617 1.222 -3.605", "H 0.693 -0.177 -2.902", "H -2.272 1.022 3.212", "H -1.892 1.292 1.719", "H 2.808 -0.451 3.467", "H 1.615 1.111 2.391", "H -1.342 -1.822 -2.408", "H 0.026 -2.409 -2.714", "H 0.024 1.320 2.428", "H 0.716 1.084 0.822"]}, "run_times": ["search by a learned potential (OrbMol-v2) plus a model of solvation (30 atoms): 968 s on 32 vCPUs (AMD EPYC).", "convergence of saddles, with the descents to their ends, by B3LYP-D4 in C-PCM water, in PySCF, 7 runs (30 atoms): 338 to 1,977 s each on 16 vCPUs (AMD EPYC, Intel Xeon).", "relaxation of the lowest candidates by B3LYP-D4 in C-PCM water, in PySCF, 8 runs (30 atoms): 402 to 1,206 s each on 16 vCPUs (AMD EPYC, Intel Xeon).", "search by a learned potential (OrbMol-v2) plus a model of solvation, 5 runs (11 to 30 atoms): 97 to 1,589 s each on 16 vCPUs (AMD EPYC).", "vibrations by B3LYP-D4 in C-PCM water, in PySCF, 8 runs (30 atoms): 1,049 to 1,985 s each on 32 vCPUs (AMD EPYC, Intel Xeon).", "def2-TZVPD single points in PySCF, in four functionals in SMD water, and in ωB97M-V also in C-PCM and a vacuum, 14 runs (30 atoms): 1,232 to 1,970 s each on 8 vCPUs (AMD EPYC, Intel Xeon).", "relaxation of the lowest candidates by B3LYP-D4 in C-PCM water, in PySCF (11 atoms): 675 s on 8 vCPUs (Intel Xeon).", "vibrations by B3LYP-D4 in C-PCM water, in PySCF, 2 runs (11 to 19 atoms): 156 to 385 s each on 16 vCPUs (AMD EPYC).", "relaxation of the lowest candidates by B3LYP-D4 in C-PCM water, in PySCF, 4 runs (2 to 19 atoms): 12 to 289 s each on 4 vCPUs (AMD EPYC).", "search by a learned potential (OrbMol-v2) plus a model of solvation, 3 runs (2 to 7 atoms): 11 to 144 s each on 4 vCPUs (AMD EPYC).", "vibrations by B3LYP-D4 in C-PCM water, in PySCF, 3 runs (2 to 7 atoms): 7 to 67 s each on 4 vCPUs (AMD EPYC).", "def2-TZVPD single points in PySCF, in four functionals in SMD water, and in ωB97M-V also in C-PCM and a vacuum, 5 runs (2 to 19 atoms): 11 to 511 s each on 4 vCPUs (AMD EPYC)."]}